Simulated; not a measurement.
{"formula": "WMo2Te2S4", "space_group": "P3m1", "property": "Bader charges", "method": {"name": "r²SCAN+rVV10, with Bader's analysis of the density", "program": "our DFT code", "known_error": "In our tests on over 100 crystals, our DFT code's and VASP's mean charges of an element differed by 0.01 e in the median, and by about 0.3 e at most, in perchlorates, where our DFT code's match a calculation with all the electrons."}, "notes": ["Sites are numbered by element in the order of the structure's list, and are given only where an element's atoms differ by 0.05 e or more.", "A Bader charge is not an oxidation state: in a salt it's usually smaller, and in an alloy it also counts how the atoms share the space.", "Our own script averages the atoms' charges, and gives any maximum of the density on a bond between two like atoms of a non-metal or metalloid to those atoms.", "Electrons between the atoms, as in an electride, count as an atom's unless the density has a maximum there.", "The values leave out spin–orbit coupling."], "caution": "The crystal's structure or ground state is in some doubt; see the notes after the results.", "structure": {"cell": {"a": 3.279, "c": 20.248}, "sites": [["W", "1a", 0, 0, 0], ["Mo", "1b", "1/3", "2/3", 0.3036], ["Mo", "1b", "1/3", "2/3", 0.6661], ["Te", "1a", 0, 0, 0.5722], ["Te", "1a", 0, 0, 0.7601], ["S", "1a", 0, 0, 0.2284], ["S", "1a", 0, 0, 0.3787], ["S", "1b", "1/3", "2/3", 0.0754], ["S", "1b", "1/3", "2/3", 0.9245]], "relaxed_in": "r²SCAN+rVV10", "starting_structure": "a calculated one from the Alexandria database"}, "values": {"mean_charges_e": {"W": 1.49, "Mo": 0.96, "Te": -0.27, "S": -0.72}, "charges_of_unlike_sites_e": {"Mo1": 1.35, "Mo2": 0.58, "S1": -0.68, "S2": -0.69, "S3": -0.74, "S4": -0.77}, "mean_basin_volumes_Å3": {"W": 13.3, "Mo": 14.0, "Te": 28.3, "S": 22.7}}, "ground_state": {"method": "r²SCAN+rVV10", "program": "our DFT code", "energy_above_hull_meV_per_atom": 86, "magnetic_order": "none"}, "notes_on_the_results": {"notes": ["The remaining notes are on the crystal's structure and ground state.", "The ground state's bands, in r²SCAN+rVV10, touch or overlap only slightly, and that functional can close a real gap."]}, "run_times": {"this_property": ["Our DFT code, r²SCAN+rVV10 single point with Bader charges (9 atoms, 450 k-points): 48 s on 4 vCPUs (AMD EPYC)."]}}